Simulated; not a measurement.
{"formula": "Ti3Ga", "space_group": "P6_3/mmc", "property": "surface energy and work function", "of": {"face": "(1 0 -1 0)", "termination": "TiGa, with 2 Ti at 0.82 Å beneath it as cut"}, "method": {"name": "r²SCAN on a slab", "program": "dft", "known_error": "In our r²SCAN tests, work functions were 0.2 eV too low on average and up to 0.7 (37 faces of 16 crystals), and five elements' mean surface energies within 21% of measurement; compounds' are untested."}, "notes": ["The surface stress is rough: in our test on one face of a metal, it went from 0.8 to 1.9 N/m with the mesh and the thickness.", "The cut breaks 30.5 Ti–Ga (2.81 to 2.84 Å) and 15.2 Ti–Ti (2.77 Å) bonds per nm², for the two new faces together.", "The slab is bare and stoichiometric. A learned potential (PET-OMat) chose its cut and starting positions, from which r²SCAN relaxed it. A reconstruction may have been missed, and no other thickness was tried."], "structure": {"cell": {"a": 5.683, "c": 4.62}, "sites": [["Ti", "6h", 0.8293, 0.6586, 0.25], ["Ga", "2c", "1/3", "2/3", 0.25]], "relaxed_in": "r²SCAN", "starting_structure": "a measured one from the Crystallography Open Database", "slab": {"atoms": 24, "thickness_A": 14.8, "surface_cell": {"a": 4.62, "b": 5.68, "gamma": 90.0}}}, "values": {"surface_energy_J_per_m2": 2.06, "work_function_eV": 4.11, "tensile_surface_stress_averaged_over_directions_N_per_m": 2.6, "outer_atoms_move_out_from_slab_middle_A": {"Ga": -0.05, "Ti": 0.03}}, "ground_state": {"method": "r²SCAN", "program": "dft", "energy_above_hull_meV_per_atom": 0, "magnetic_order": "none"}, "run_times": {"this_property": ["The learned potential PET-OMat, first guess at the structure, which DFT may not use (8 atoms): 7 s on 4 vCPUs (Intel Xeon).", "The learned potential PET-OMat, screening and relaxations of candidate slabs, 3 runs (at most 112 atoms): from 33 s (1 face) to 1.7 min (12 faces) on 16 vCPUs, summing to 2.9 min.", "r²SCAN relaxation in a fixed cell (24 atoms, 49 k-points, cell with vacuum, 5 steps): 53 s on 4 vCPUs (Intel Xeon Platinum 8124M).", "r²SCAN relaxation in a fixed cell, 2 runs (cell with vacuum, 5 steps): 31 s (24 atoms, 56 k-points) and 34 s (32 atoms, 49 k-points) on 16 vCPUs (AMD EPYC).", "r²SCAN single point, 4 runs: from 10 s (8 atoms, 1,500 k-points) to 47 s (8 atoms, 2,000 k-points) on 4 vCPUs, summing to 2.2 min.", "r²SCAN single point, 2 runs (cell with vacuum): 31 s (24 atoms, 120 k-points) and 37 s (32 atoms, 100 k-points) on 16 vCPUs (AMD EPYC).", "Together these used 95 vCPU-minutes.", "These runs were for 3 cuts of its faces together."]}}